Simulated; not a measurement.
{"formula": "RbYS2", "space_group": "R-3m", "property": "point defect", "of": {"defect": "interstitial S"}, "method": {"name": "r²SCAN+rVV10 supercell at one k-point, searched from several starting structures in PBEsol, corrected for its size, and set against HSE06's band edges", "program": "VASP 6.6.1, with our DFT code for the band edges and the permittivity, and pydefect 0.10.1 for the correction"}, "notes": ["Charges from +2 to −2 were calculated, in a supercell of 48 atoms whose images lie 11.4 Å apart. There, at one mean-value k-point, away from Γ, VASP relaxed 16 defect structures with PBEsol, and then, with r²SCAN+rVV10, the best at each charge that the defect held. A relaxation stops, often at its first step in the second functional, once it is predicted to gain under 4 meV more in the first or 8 meV in the second, and that gain is counted. One that runs out of steps may have up to 50 meV left. The size correction (after Kumagai and Oba) uses a static permittivity of 7.2 to 12.4 by axis.", "The remaining notes are on the crystal's structure and ground state.", "The gap in r²SCAN+rVV10 is typically 20 to 30% too narrow, by our tests."], "caution": "Some of these results are doubtful; see the notes after them.", "structure": {"cell": {"a": 4.046, "c": 22.828}, "sites": [["Rb", "3a", 0, 0, 0], ["Y", "3b", 0, 0, 0.5], ["S", "6c", 0, 0, 0.2313]], "relaxed_in": "r²SCAN+rVV10", "starting_structure": "a measured one from the Crystallography Open Database"}, "values": {"host_band_gap_eV": 3.27, "stable_charges": [2, 1, 0, -2], "transition_levels": [{"charges": "+2/+1", "above_valence_band_eV": 0.45, "below_conduction_band_eV": 2.82}, {"charges": "+1/0", "above_valence_band_eV": 0.48, "below_conduction_band_eV": 2.79}, {"charges": "0/-2", "above_valence_band_eV": 3.09, "below_conduction_band_eV": 0.18}], "formation_energy_with_fermi_level_at_valence_band_top_eV": {"+2": 0.63, "+1": 1.07, "0": 1.55, "-2": 7.72}, "formation_energy_with_fermi_level_in_mid_gap_eV": 1.55, "growth_for_these_energies": {"favours_the_defect": "most", "chemical_potentials_from_elements_at_0_K_eV": {"S": -0.01}, "in_equilibrium_with": ["solid RbYS₄ from Alexandria"]}, "opposite_growth": {"chemical_potentials_from_elements_at_0_K_eV": {"S": -4.11}, "in_equilibrium_with": ["elemental Rb", "solid YS from the Materials Project"], "adds_to_formation_energy_eV": 4.1}, "unpaired_electrons": {"+2": 0, "+1": 1, "0": 0, "-2": 0}}, "ground_state": {"method": "r²SCAN+rVV10", "program": "our DFT code", "energy_above_hull_meV_per_atom": 0, "magnetic_order": "none"}, "notes_on_the_results": {"notes": ["Aligned by the mean electrostatic potential, HSE06's valence-band top lies 0.37 eV below r²SCAN+rVV10's, and its conduction-band bottom 0.24 eV above r²SCAN+rVV10's, whose gap is 2.66 eV with the supercell's settings. Unless it is said below, a deep level stays put while those edges move, so its depth changes by that edge's shift.", "The level (0/−2) takes more than one electron at once (negative U), and there the charge −1 lies 0.49 eV higher with its hole self-trapped (and its self-interaction taken out).", "At a charge of −2, it has 3 Y at 2.59 Å, 4 S at 2.81 to 3.14 Å and 1 Rb at 2.82 Å. At a charge of 0, it has 1 S at 2.07 Å, and one S atom has moved 1.1 Å away from it. At a charge of +1, with one unpaired electron and 60% of the atoms' spin on two S, it has 1 S at 2.02 Å, and one S atom has moved 1.0 Å away from it. At a charge of +2, it has 2 S at 2.11 Å.", "From its element at 0 K, whatever else that would form, it costs 0.01 eV less.", "The following capture's numbers are only for information, and aren't settled, since one of its two states is never stable. At a charge of −1 the defect can capture an electron from the conduction-band bottom, which frees 0.67 eV. The atoms then move, by 3.5 amu^½ Å in mass-weighted distance, and give 0.79 eV to phonons, which is more than that, so it gives off no light. Of that relaxation, 0.17 eV is the correction for the cell's size, mostly for the ions' polarisation beyond it. The motion and its forces are only those within the cell. By the forces that set off that motion, the phonons' mean energy is 34 meV, and so the Huang–Rhys factor is 23. The two states' parabolas cross 0.01 eV up, which is the classical barrier to capture without light. Any error in HSE06's gap passes into these energies. This capture is at the level (−1/−2), 2.60 eV above the valence-band top and 0.67 eV below the conduction-band bottom. That isn't among the levels above, since the state at a charge of −1 misses being stable by 0.49 eV where it comes nearest. In that state the hole traps itself. It is shared by two S, which close from 2.81 to 2.46 Å and hold 28% and 21% of its orbital.", "That near the conduction-band bottom, and at so high a charge, (0/−2) may not lie in the gap at all, given the error of the correction for the cell's size.", "With the Fermi level at the valence-band top, the formation energy is 5.12 eV at a charge of −1. By these runs that charge is never stable.", "The level (0/−2) lies inside r²SCAN's own conduction band, and would leave the gap if it moved with that edge to HSE06's. The charge +1 is stable by only 0.01 eV, which is within this method's error, so it may not be stable at all. Each charge's spin was chosen at a k-point that splits degenerate levels, and in PBEsol unless another came close there, so a higher one may be the true one. Only its likeliest places were calculated, so a lower one may have been missed. Only the nearest neighbours are listed, so longer bonds may be left out. HSE06 often makes so wide a gap too narrow, by a few tenths of an eV or, in the widest, by over 2 eV, so levels may lie further from one edge or both than is given, and one just inside the true gap may be missed. The edges' error also passes into the formation energies of charged states, and of those with a shallow or localised carrier."], "on_the_method": {"known_error": "This sort of defect wasn't checked systematically, but donors' levels deeper than 0.1 eV were 0.4 eV from measured ones on average, and anion vacancies' 0.6 eV; formation energies were 0.5 eV off for Schottky and Frenkel pairs, nearly all in halides, and a like calculation of neutral oxygen vacancies was 0.8 eV off."}}, "run_times": {"this_property": ["Our DFT code, r²SCAN single point, 2 runs (4 atoms): 4 s (100 k-points) and 6 s (392 k-points) on 4 vCPUs (AMD EPYC).", "Our DFT code, r²SCAN single point with band energies, 2 runs (4 atoms, 100 k-points): 4 s (bands at 8 k-points) and 6 s (bands at 68 k-points) on 4 vCPUs (AMD EPYC).", "Our DFT code, HSE06 single point (4 atoms, 100 k-points): 10 s on 16 vCPUs (AMD EPYC).", "Our DFT code, r²SCAN single point with band energies (4 atoms, 196 k-points, bands at 4 k-points): 5 s on 4 vCPUs (AMD EPYC).", "Our DFT code, r²SCAN DFPT Γ-point phonons, permittivity and Born charges with their ground state (4 atoms, 100 k-points, further k-points of its own for the field's response): 23 s on 4 vCPUs (AMD EPYC).", "pydefect, finite-size charge corrections, 22 runs: 2 to 4 s each on 4 vCPUs (AMD EPYC), summing to 54 s.", "Its runs, timed or not, include those on the perfect crystal, and any on an element, but not those behind its hull of competing phases."]}}